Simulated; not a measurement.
{"formula": "C7H8Cl2Pt", "space_group": "C2/c", "property": "orbital make-up of the electronic states", "method": {"name": "r²SCAN+rVV10, with Löwdin's projections of the states", "program": "our DFT code", "known_error": "In our tests on 61 crystals, our DFT code and VASP agreed within 0.05 eV on a centre and 1 point on a share nine times in ten, but another choice of orbitals often changes a share by 10 to 60% of itself, and typically moves a centre by 0.1 eV, or by 0.3 for an early metal's d and 0.7 for a metal's p."}, "notes": ["Our DFT code projects the states on free atoms' orbitals, made orthogonal by Löwdin's method, and our own script averages over energy, so counts and shares are approximate.", "A shell's centre is the mean energy of the middle 80% of its filled states, over all its element's atoms, and its marks are the means around their 10% and 90% points. Its count includes its share of the bonds, so a formally empty shell has one too.", "Energies are from the valence-band top, and states are counted down to −12 eV, or −17 for C 2p and Cl 3p. A shell may have gaps between its marks, so its centre is a mean and needn't be a level. Weight in a distant band can pull a mark far out, and the centre too.", "The shares of the highest filled and the lowest empty state are means over any states that are degenerate with them. Those within 0.3 eV can differ, since a flatter band nearby can outweigh that state.", "The rest of the states lies in shells that aren't named, such as most elements' outer s, or in no orbital, as between the atoms. Most metals' empty p shells aren't projected on, so their neighbours' counts and shares take in part of that weight.", "These states are calculated without spin–orbit coupling, which would split Pt 5d.", "The remaining notes are on the crystal's structure and ground state.", "In a crystal of molecules, the gap in r²SCAN+rVV10 was typically 35 to 45% narrower than by G₀W₀ in our tests."], "structure": {"cell": {"a": 12.657, "b": 11.332, "c": 12.533, "beta": 120.67}, "sites": [["Pt", "8f", 0.1398, 0.1414, 0.0412], ["C", "8f", 0.026, 0.2901, 0.9437], ["C", "8f", 0.0352, 0.3509, 0.0579], ["C", "8f", 0.0389, 0.1604, 0.1353], ["C", "8f", 0.0485, 0.1903, 0.5796], ["C", "8f", 0.0858, 0.1906, 0.4803], ["C", "8f", 0.0933, 0.3244, 0.4623], ["C", "8f", 0.1137, 0.26, 0.1588], ["H", "8f", 0.053, 0.3298, 0.8825], ["H", "8f", 0.0559, 0.0867, 0.1972], ["H", "8f", 0.07, 0.4404, 0.0764], ["H", "8f", 0.1006, 0.3464, 0.3813], ["H", "8f", 0.0914, 0.1382, 0.6639], ["H", "8f", 0.1622, 0.1339, 0.4979], ["H", "8f", 0.1666, 0.3683, 0.5446], ["H", "8f", 0.1996, 0.28, 0.2425], ["Cl", "8f", 0.1807, 0.0769, 0.8906], ["Cl", "8f", 0.191, 0.4579, 0.8042]], "relaxed_in": "r²SCAN+rVV10", "starting_structure": "a measured one from the Crystallography Open Database"}, "values": {"filled_shells": {"Pt 5d": {"electrons_per_atom": 8.3, "centre_eV": -2.26, "lower_mark_eV": -5.1, "upper_mark_eV": -0.4}, "C 2p": {"electrons_per_atom": 3.0, "centre_eV": null, "lower_mark_eV": null, "upper_mark_eV": -1.6}, "H 1s": {"electrons_per_atom": 0.7, "centre_eV": -5.64, "lower_mark_eV": -9.1, "upper_mark_eV": -2.5}, "Cl 3p": {"electrons_per_atom": 5.5, "centre_eV": -1.61, "lower_mark_eV": -3.8, "upper_mark_eV": -0.3}}, "shares_within_0.3_eV_of_the_valence_band_top_percent": {"Cl 3p": 58, "Pt 5d": 35, "C 2p": 6, "the rest": 1}, "shares_within_0.3_eV_of_the_conduction_band_bottom_percent": {"C 2p": 58, "Pt 5d": 20, "Cl 3p": 8, "H 1s": 1, "the rest": 13}, "shares_of_the_highest_filled_state_percent": {"Cl 3p": 59, "Pt 5d": 35, "C 2p": 4, "H 1s": 1, "the rest": 1}, "shares_of_the_lowest_empty_state_percent": {"C 2p": 56, "Pt 5d": 21, "Cl 3p": 9, "H 1s": 1, "the rest": 14}}, "ground_state": {"method": "r²SCAN+rVV10", "program": "our DFT code", "energy_above_hull_meV_per_atom": 151, "magnetic_order": "none"}, "notes_on_the_results": {"notes": ["Part of C 2p lies far down, among the s bands, which pull its lower mark down to −10.3 eV, and can pull its centre too, which comes out at −4.84 eV, so neither is given as a value."]}, "run_times": {"this_property": ["Our DFT code, r²SCAN+rVV10 single point with density of states (72 atoms, 4×4×4 k-mesh, 7×7×7 k-mesh for the density of states): 4.1 min on 16 vCPUs (Intel Xeon)."]}}